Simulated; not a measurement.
{"formula": "NaZn4As3", "space_group": "R-3m", "property": "band gap", "method": {"name": "HSE06, without phonons or spin–orbit coupling, but for the values that name the coupling", "program": "dft"}, "notes": ["HSE06's band edges were sought on its k-mesh, at points where the ground state's bands lie at or near their edges, and where its own levels pointed to a narrower gap. So a place that symmetry doesn't fix is usually taken from those bands, and is only rough.", "In our tests on 16 gaps under 4 eV, HSE06 with the coupling was 0.2 eV narrower than measured on average, and it can be 1 eV narrower in an ionic crystal.", "Coordinates of k are in the reciprocal axes of the conventional cell."], "structure": {"cell": {"a": 4.134, "c": 32.785}, "sites": [["Na", "3a", 0, 0, 0], ["Zn", "6c", 0, 0, 0.1992], ["Zn", "6c", 0, 0, 0.4084], ["As", "3b", 0, 0, 0.5], ["As", "6c", 0, 0, 0.2737]], "relaxed_in": "r²SCAN", "starting_structure": "a measured one from the Crystallography Open Database"}, "values": {"band_gap_eV": 0.76, "gap_type": "indirect", "valence_top_at": "Γ", "conduction_bottom_at": "near k = (0.4, 0, 1)", "least_direct_gap_eV": 0.8, "least_direct_gap_at": "Γ", "band_gap_with_spin_orbit_eV": 0.67}, "ground_state": {"method": "r²SCAN", "program": "dft", "energy_above_hull_meV_per_atom": 0, "band_gap_eV": 0.4, "magnetic_order": "none"}, "notes_on_the_results": {"notes": ["The gap with spin–orbit coupling is HSE06's, less the 0.09 eV that the coupling takes from the gap in r²SCAN on this structure."], "on_the_method": {"known_error": "In our tests on 27 semiconductors to which it gave under 1 eV, HSE06 missed the measured gap by 0.2 eV on average."}}, "run_times": {"this_property": ["HSE06 single point with band energies (8 atoms, 100 k-points, bands at 3 k-points): 25 s on 16 vCPUs (AMD EPYC).", "r²SCAN+SOC single point with band energies (8 atoms, 100 k-points, with a search for the band edges over many further k-points): 9 s on 16 vCPUs (AMD EPYC).", "Together these used 9.1 vCPU-minutes.", "Of these, the runs added for a study of the band edges with spin–orbit coupling (methods run: r²SCAN+SOC) used 2.4 vCPU-minutes.", "A calculation may also rest on runs that weren't added for it."]}}